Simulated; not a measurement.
{"formula": "BaGeReO6", "space_group": "P312", "property": "magnetic ground state among collinear orders", "method": {"name": "r²SCAN", "program": "dft", "known_error": "On insulators without a U in our tests, it told rightly whether a magnet has a net moment or is an antiferromagnet in 124 of 135, missed measured ordered moments by 0.4 μB on average, and gave an order to 9 of 22 that really have none. Its competing phases and elements may have used any of our builds. Put on one zero, their energies agreed within 0.13 meV per atom in nine of ten, but about one magnetic run in fifty ended in another state."}, "notes": ["The moments are spins alone, and a site's is that within a sphere whose radius is about 0.4 of its atom's shortest bond. That holds only a third to three quarters of a 4d or 5d ion's spin.", "The values with spin–orbit coupling rest on a further run, with no atom moved and the spins started along c. All the others leave it out.", "With spin–orbit coupling a gap in r²SCAN is usually too narrow, so it needn't be nearer the real one than the gap without.", "The magnetic orders were compared without spin–orbit coupling, which is strong on Re, and can change which is lowest."], "caution": "Some of these results are doubtful; see the notes after them.", "values": {"magnetic_order": "antiferromagnetic", "kind_of_order_is_decided_in_this_method": false, "net_moment_μB_per_formula_unit": 0.0, "site_moments_μB": {"Re": [0.42, -0.42]}, "with_spin_orbit": {"sizes_of_spin_moments_μB": {"Re": 0.4}}, "without_it_on_the_same_k_points": {"sizes_of_spin_moments_μB": {"Re": 0.42}}, "list_of_orders": [{"order": "the ground state's order (spins opposed in 2/3 of the Re–Re pairs at 5.16 Å and all at 5.67 Å)", "energy_meV_per_magnetic_atom": -23}, {"order": "spins opposed in 2/3 of the Re–Re pairs at 5.16 Å and none at 5.67 Å", "energy_meV_per_magnetic_atom": -22}, {"order": "spins opposed in none of the Re–Re pairs at 5.16 Å and all at 5.67 Å", "energy_meV_per_magnetic_atom": -0.9}, {"order": "parallel spins", "energy_meV_per_magnetic_atom": 0}]}, "structure": {"cell": {"a": 5.16, "c": 5.659}, "sites": [["Ba", "1a", 0, 0, 0], ["Ge", "1d", "1/3", "2/3", 0.5], ["Re", "1f", "2/3", "1/3", 0.5], ["O", "6l", 0.405, -0.0019, 0.308]], "relaxed_in": "r²SCAN", "starting_structure": "a calculated one from the Alexandria database"}, "ground_state": {"method": "r²SCAN", "program": "dft", "energy_above_hull_meV_per_atom": 56}, "notes_on_the_results": {"notes": ["By their coarse meshes of k-points, the list's energies can be several meV off.", "The magnetic order is undecided, since the states that were compared may fill their orbitals differently. The values are for the one that ends lowest. Spins are opposed in 2/3 of the Re–Re pairs at 5.16 Å and in all at 5.66 Å. The spins form alternating (101) layers, 3.5 Å apart.", "This is the lowest state found from five collinear starts. The list's distances and energies, per Re, are from rougher runs with fewer k-points, on the structure relaxed from parallel spins. With the two compared states relaxed and with the full k-points, this state lies 23 meV per Re below parallel spins. The list leaves out the state without moments, which lies at +181.", "This order drops a symmetry axis through the Re ions, whose partly filled d level can then take a filling of its orbitals that parallel spins may have missed. So its difference from parallel spins may not be a coupling of the spins, and the order is in doubt.", "Without a U, the gap in r²SCAN of a compound with moments on an open d shell can be several times too narrow."]}}